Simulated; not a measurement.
{"formula": "TiSi2", "space_group": "Cmcm", "property": "lattice thermal conductivity", "of": {"temperature_K": 600}, "method": {"name": "the phonons' Boltzmann equation with three-phonon, four-phonon and isotope scattering but none by electrons, and wave-like tunnelling between branches, on forces from r²SCAN", "program": "The DFT code, phono3py 4.13 and FourPhonon 1.3, with our own scripts for the force constants", "known_error": "In our test on six metals, against the lattice's part in published calculations that have the electrons' scattering, three came within 15% and three were about 2 to 4 times too high, and four carbides and nitrides that we checked for their high values were 4 to 9 times too high."}, "notes": ["The conductivity is a mean over directions, for the perfect lattice as it is at 0 K, whether or not that survives to this temperature.", "The force constants were fitted to the forces in 156 randomly displaced supercells, without the long-range forces of Born charges, which need a gap.", "In r²SCAN the crystal has no gap, or one of under 0.1 eV. Heat that electrons carry, which is most of a good metal's, is left out, and so is their scattering of phonons. In our test, InAs, InSb and black phosphorus, whose calculated gaps are under 0.1 eV, came within 13% of their measured conductivities. Cu, TiC and θ-TaN came within 15% of the lattice's part in published calculations that have that scattering, but W was 4 times as high. Al was about 2 to 3.5 times as high as published even without it.", "The strongest bonds set the cubic forces' share, which says little of a loosely held atom.", "The carriers' medians are weighted by the heat that each mode carries, and that of the free path needn't be the product of the other two. These medians follow whichever modes still carry the heat, so more scattering can raise them.", "The carriers' speed along a direction is only its part that way, and the figures that name no direction are of the mean.", "Branches are counted from the lowest at each wavevector.", "The phonons' mesh has 2,250 wavevectors, and a listed mode's share of the heat is that of all its equivalent wavevectors together. The modes nearest Γ also stand for the longer waves that the mesh misses, so their shares, and those of the lowest frequencies, depend on the mesh. The four-phonon rates are sampled at random, so the lifetime and share of a mode that is scattered mostly that way can be far off.", "Tunnelling between branches is in the conductivity, and is left out of the shares of the heat and of the medians. Tunnelling isn't calculated again for any figure in grains, with one isotope or without four-phonon scattering.", "The grains' walls are taken to scatter every phonon.", "The heat capacity and the diffusivity too are the vibrations' alone.", "The supercells' electrons are smeared by 0.2 eV, which weakens any anomaly that comes from the Fermi surface.", "Wavevectors q are in the reciprocal axes of the conventional cell."], "structure": {"cell": {"a": 3.526, "b": 13.509, "c": 3.567}, "sites": [["Ti", "4c", 0, 0.1032, 0.25], ["Si", "4c", 0, 0.4417, 0.25], ["Si", "4c", 0, 0.7504, 0.25]], "relaxed_in": "r²SCAN", "starting_structure": "a calculated one from the Materials Project"}, "values": {"conductivity_W_per_m_K": 18, "conductivity_by_axis_W_per_m_K": {"a": 21, "b": 8.8, "c": 24}, "isotopically_pure_conductivity_W_per_m_K": 19, "conductivity_in_100_nm_grains_W_per_m_K": 14, "lattice_thermal_diffusivity_mm2_per_s": 6.4, "isochoric_heat_capacity_MJ_per_m3_K": 2.8, "heat_carriers": {"median_free_path_nm": 15, "median_speed_km_per_s": 3.8, "median_lifetime_ps": 4.1, "percent_of_heat_capacity_that_carries_half_the_heat": 6.5}, "heat_carriers_along_the_best_direction": {"median_speed_km_per_s": 2.8, "median_lifetime_ps": 3.9, "percent_of_heat_capacity_that_carries_half_the_heat": 5.3}, "heat_carriers_along_the_worst_direction": {"median_speed_km_per_s": 3.2, "median_lifetime_ps": 4.2, "percent_of_heat_capacity_that_carries_half_the_heat": 1.1}, "frequency_below_which_heat_is_carried_cm-1": {"50%": 198, "90%": 303}, "percent_of_heat_by_frequency_cm-1": {"0 to 50": 7, "50 to 100": 13, "100 to 150": 13, "150 to 200": 18, "200 to 250": 23, "250 to 300": 16, "300 to 350": 7, "over 350": 4}, "percent_of_heat_by_branch": {"1": 15, "2": 15, "3": 21, "4": 9, "5": 9, "6": 7, "7 to 18": 24}, "modes_that_carry_the_most_heat": [{"branch": 3, "at": "q = (1/15, 0, 0)", "equivalent_wavevectors": 2, "frequency_cm-1": 52, "speed_km_per_s": 8.2, "lifetime_ps": 47, "percent_of_heat": 1.6}, {"branch": 3, "at": "q = (0, 0, 1/15)", "equivalent_wavevectors": 2, "frequency_cm-1": 55, "speed_km_per_s": 8.8, "lifetime_ps": 38, "percent_of_heat": 1.5}, {"branch": 3, "at": "q = (0, 1/5, 0)", "equivalent_wavevectors": 2, "frequency_cm-1": 34, "speed_km_per_s": 6.9, "lifetime_ps": 60, "percent_of_heat": 1.0}, {"branch": 3, "at": "q = (0, 1/5, 1/15)", "equivalent_wavevectors": 4, "frequency_cm-1": 68, "speed_km_per_s": 8.4, "lifetime_ps": 14, "percent_of_heat": 0.8}, {"branch": 1, "at": "q = (1/15, 0, 1/15)", "equivalent_wavevectors": 4, "frequency_cm-1": 43, "speed_km_per_s": 4.7, "lifetime_ps": 44, "percent_of_heat": 0.8}, {"branch": 3, "at": "q = (1/15, 1/5, 0)", "equivalent_wavevectors": 4, "frequency_cm-1": 66, "speed_km_per_s": 8.1, "lifetime_ps": 15, "percent_of_heat": 0.8}, {"branch": 1, "at": "q = (1/15, 1/5, 1/15)", "equivalent_wavevectors": 8, "frequency_cm-1": 50, "speed_km_per_s": 4.8, "lifetime_ps": 21, "percent_of_heat": 0.7}, {"branch": 3, "at": "q = (1/15, 1/5, 1/15)", "equivalent_wavevectors": 8, "frequency_cm-1": 90, "speed_km_per_s": 8.7, "lifetime_ps": 5.5, "percent_of_heat": 0.6}], "heat_capacity_weighted_anharmonic_linewidth_percent_of_frequency": 0.85, "cubic_forces_at_classical_thermal_displacements_percent_of_harmonic": 20, "four_phonon_percent_of_heat_carrying_phonons_scattering": 17, "tunnelling_percent_of_conductivity": 2}, "ground_state": {"method": "r²SCAN", "program": "dft", "energy_above_hull_meV_per_atom": 0, "magnetic_order": "none"}, "notes_on_the_results": {"notes": ["The conductivity would be 30% higher without four-phonon scattering, and 2% lower in the relaxation-time approximation.", "Our own correction for the longest sound waves, which phono3py's mesh samples poorly, gives 5% of the conductivity.", "A separate calculation of its harmonic spectrum, by frozen waves, found no imaginary mode at its own wavevectors."]}, "run_times": {"this_property": ["Drawing of randomly displaced supercells: 1 s on 4 vCPUs (AMD EPYC).", "r²SCAN single point, 152 runs: from 5 s (18 atoms, 84 k-points) to 52 s (30 atoms, 100 k-points) on 16 vCPUs, summing to 38 min.", "r²SCAN single point, 8 runs (18 atoms, 63 k-points): 12 to 16 s each on 4 vCPUs (AMD EPYC), summing to 1.9 min.", "phono3py and FourPhonon, phonon Boltzmann transport with three-phonon scattering and randomly sampled four-phonon processes, after a fit of force constants to given forces (6 atoms, 2,250 three-phonon q-points): 8.4 min on 16 vCPUs (Intel Xeon).", "Together these used 13 vCPU-hours."]}}